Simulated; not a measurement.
{"formula": "Au6SnBi", "space_group": "Pmm2", "property": "Mössbauer parameters", "of": {"nucleus": "197Au"}, "method": {"name": "r²SCAN", "program": "dft", "known_error": "Those of linear gold(I) were 11 to 38% too small, and those of square-planar gold(III) up to 1.9 mm/s off, most of all where the measured one is near zero."}, "notes": ["Spin–orbit coupling is left out, which can move the gradients at and beside Au, Sn and Bi. In our tests it moved some heavy elements' by next to nothing, and Bi's in Bi₂Se₃ by over half.", "Where the asymmetry is near 1, the signs and Vzz's axis say little."], "values": {"sites": {"Au1": {"isomer_shift_mm_per_s": null, "quadrupole_splitting_mm_per_s": 1.06, "Vzz_1e21_V_per_m2": 9.68, "asymmetry": 0.46, "Vzz_axis": "along c"}, "Au2": {"isomer_shift_mm_per_s": null, "quadrupole_splitting_mm_per_s": 1.27, "Vzz_1e21_V_per_m2": 10.7, "asymmetry": 0.89, "Vzz_axis": "along c"}, "Au3": {"isomer_shift_mm_per_s": null, "quadrupole_splitting_mm_per_s": 1.25, "Vzz_1e21_V_per_m2": 11.4, "asymmetry": 0.45, "Vzz_axis": "at 81° to its shortest bond (to Au)"}, "Au4": {"isomer_shift_mm_per_s": null, "quadrupole_splitting_mm_per_s": 1.09, "Vzz_1e21_V_per_m2": 9.43, "asymmetry": 0.74, "Vzz_axis": "at 89° to its shortest bond (to Au)"}}}, "structure": {"cell": {"a": 4.429, "b": 6.24, "c": 5.92}, "sites": [["Au", "1a", 0, 0, 0], ["Au", "1d", 0.5, 0.5, 0.4686], ["Au", "2g", 0, 0.247, 0.5913], ["Au", "2h", 0.5, 0.269, 0.9103], ["Sn", "1b", 0, 0.5, 0.1269], ["Bi", "1c", 0.5, 0, 0.3626]], "relaxed_in": "r²SCAN", "starting_structure": "a calculated one from the Alexandria database"}, "ground_state": {"method": "r²SCAN", "program": "dft", "energy_above_hull_meV_per_atom": 61, "magnetic_order": "none"}, "notes_on_the_results": {"notes": ["The parameters are for atoms at rest. Velocities are for the γ ray of 77.3 keV. The splitting has the sign of eQVzz, for the ground level's tabulated quadrupole moment Q of +547 mb (Stone, IAEA, INDC(NDS)-0833, 2021). A site's number counts its element's sites in the structure's order.", "At Au1 the isomer shift comes out as +0.88 mm/s.", "At Au2 the isomer shift comes out as +0.62 mm/s.", "At Au3 the isomer shift comes out as +0.81 mm/s.", "At Au4 the isomer shift comes out as +0.98 mm/s.", "By Löwdin's projections in the DFT code, Au1's d orbitals hold 9.74 electrons, and dxy + dx²−y² − (dxz + dyz)/2 − dz² is −0.02, with z along the axis of Vzz; Au2's d orbitals hold 9.73 electrons, and dxy + dx²−y² − (dxz + dyz)/2 − dz² is −0.02, with z along the axis of Vzz; Au3's d orbitals hold 9.75 electrons, and dxy + dx²−y² − (dxz + dyz)/2 − dz² is −0.02, with z along the axis of Vzz. These counts move charge from anions to cations, so they compare only between sites with like neighbours, and to about 0.03 electron. A positive imbalance makes Vzz more positive, but uneven p orbitals, which aren't counted, often outweigh it.", "The isomer shift is against a source in Pt, from the density at the nucleus by a straight line that is fitted to the measured shifts of 12 sites. It misses those by nearly a fifth of their range, so the shift isn't given as a value."]}, "run_times": {"this_property": ["r²SCAN single point with electric field gradients (8 atoms, 2,340 k-points): 2.1 min on 4 vCPUs (Intel Xeon).", "r²SCAN single point with electric field gradients on a coarser k-mesh as a check (8 atoms, 1,120 k-points): 3.8 min on 4 vCPUs (Intel Xeon).", "r²SCAN single point (8 atoms, 560 k-points): 1.9 min on 4 vCPUs (Intel Xeon).", "Together these used 31 vCPU-minutes."]}}